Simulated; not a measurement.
{"formula": "PbTi4S8", "space_group": "R-3m", "property": "Bader charges", "method": {"name": "r²SCAN, with Bader's analysis of the density", "program": "our DFT code", "known_error": "In our tests on over 100 crystals, our DFT code's and VASP's mean charges of an element differed by 0.01 e in the median, and by about 0.3 e at most, in perchlorates, where our DFT code's match a calculation with all the electrons."}, "notes": ["Sites are numbered by element in the order of the structure's list, and are given only where an element's atoms differ by 0.05 e or more.", "A Bader charge is not an oxidation state: in a salt it's usually smaller, and in an alloy it also counts how the atoms share the space.", "Our own script averages the atoms' charges, and gives any maximum of the density on a bond between two like atoms of a non-metal or metalloid to those atoms.", "Electrons between the atoms, as in an electride, count as an atom's unless the density has a maximum there.", "The values leave out spin–orbit coupling.", "The remaining notes are on the crystal's structure and ground state.", "Without a U, r²SCAN can turn an insulating sulfide or selenide with moments into a metal, as r²SCAN did GaV₄S₈ in our tests, though most such metals had no gap in HSE06 either.", "r²SCAN can give a metal moments that are too large, or that the real one lacks, and can choose the wrong order."], "caution": "The crystal's structure or ground state is in some doubt; see the notes after the results.", "values": {"mean_charges_e": {"Pb": 1.26, "Ti": 1.8, "S": -1.06}, "charges_of_unlike_sites_e": {"S1": -1.02, "S2": -1.07}, "mean_basin_volumes_Å3": {"Pb": 25.5, "Ti": 9.0, "S": 27.6}}, "structure": {"cell": {"a": 6.88, "c": 21.235}, "sites": [["Pb", "3a", 0, 0, 0], ["Ti", "3b", 0, 0, 0.5], ["Ti", "9d", 0.5, 0, 0.5], ["S", "6c", 0, 0, 0.2328], ["S", "18h", 0.1657, 0.8343, 0.5675]], "relaxed_in": "r²SCAN", "starting_structure": "a calculated one from the Alexandria database"}, "ground_state": {"method": "r²SCAN", "program": "our DFT code", "energy_above_hull_meV_per_atom": 9, "magnetic_order": "ferromagnetic", "kind_of_order_is_decided_in_this_method": false}, "notes_on_the_results": {"notes": ["The basins leave out 3% of the cell, where the density is under 0.001 electrons per bohr³.", "The remaining notes are on the crystal's structure and ground state.", "The crystal lies 9 meV per atom above another structure of this formula, one built by analogy with a form of FeTi₄S₈, in space group C2/m.", "The magnetic order is undecided, since the lowest states are too close to rank with confidence."]}, "run_times": {"this_property": ["Our DFT code, r²SCAN single point with Bader charges (13 atoms, 400 k-points, spin-polarised): 15 s on 16 vCPUs (AMD EPYC)."]}}